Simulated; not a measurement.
{"formula": "Ag6SiO4(SO4)", "space_group": "I4_1/amd", "property": "surface energy and work function", "of": {"face": "(0 0 1)", "termination": "half a plane of Ag, with 4 O at 1.37 Å beneath it as cut"}, "method": {"name": "r²SCAN on a slab", "program": "dft", "known_error": "In our r²SCAN tests, work functions were 0.2 eV too low on average and up to 0.7 (37 faces of 16 crystals), and five elements' mean surface energies within 21% of measurement; compounds' are untested."}, "notes": ["The surface stress is rough: in our test on one face of a metal, it went from 0.8 to 1.9 N/m with the mesh and the thickness.", "The cut leaves half of one plane on each side, and a face that ends in a whole plane can have very different values.", "The cut breaks 16.6 Ag–O (2.19 to 2.52 Å) and 8.3 Ag–Ag (2.99 Å) bonds per nm², for the two new faces together.", "The slab is bare and stoichiometric. A learned potential (PET-OMat) chose its cut and starting positions, from which r²SCAN relaxed it. A reconstruction may have been missed, and no other thickness was tried.", "The remaining notes are on the crystal's structure and ground state.", "r²SCAN puts Cu's and Ag's filled d levels too high, so such a compound's gap is typically 0.8 to 1.5 eV too narrow, and can close."], "caution": "Some of these results are doubtful; see the notes after them.", "values": {"surface_energy_J_per_m2": 0.94, "work_function_eV": null, "tensile_surface_stress_averaged_over_directions_N_per_m": -0.6, "outer_atoms_move_out_from_slab_middle_A": {"Ag": -0.52}}, "structure": {"origin_choice": 2, "cell": {"a": 6.934, "c": 18.055}, "sites": [["Ag", "8e", 0, 0.25, 0.1095], ["Ag", "16f", 0.2067, 0, 0], ["Si", "4a", 0, 0.75, 0.125], ["S", "4b", 0, 0.25, 0.375], ["O", "16h", 0, 0.0543, 0.8237], ["O", "16h", 0, 0.0749, 0.4224]], "relaxed_in": "r²SCAN", "starting_structure": "a measured one from the Crystallography Open Database", "slab": {"atoms": 64, "thickness_A": 18.1, "surface_cell": {"a": 6.93, "b": 6.93, "gamma": 90.0}}}, "ground_state": {"method": "r²SCAN", "program": "dft", "energy_above_hull_meV_per_atom": 0, "magnetic_order": "none"}, "notes_on_the_results": {"notes": ["The crystal has next to no gap, but the slab has one of 0.43 eV, and its Fermi level is taken at the middle of that. So its levels are unreliable, and aren't given as values.", "Relaxing moves O atoms by up to 1.7 Å, so the values are of a face that has rearranged, and may no longer end as it was cut.", "Another cut of this face gives 0.9 J/m², as the mean of its two sides."]}, "run_times": {"this_property": ["The learned potential PET-OMat, first guess at the structure, which DFT may not use (32 atoms): 9 s on 4 vCPUs (Intel Xeon).", "The learned potential PET-OMat, screening and relaxations of candidate slabs, 4 runs: from 2.1 min (at most 112 atoms, 1 face) to 15 min (at most 186 atoms, 6 faces) on 16 vCPUs, summing to 27 min.", "r²SCAN relaxation in a fixed cell, 5 runs (cell with vacuum): from 1.7 min (64 atoms, 36 k-points, 6 steps) to 3.7 min (64 atoms, 36 k-points, 8 steps) on 16 vCPUs (AMD EPYC), summing to 12 min.", "r²SCAN single point, 9 runs: from 29 s (32 atoms, 8×8×8 k-mesh) to 2.8 min (64 atoms, 64 k-points, cell with vacuum) on 16 vCPUs (AMD EPYC), summing to 17 min.", "r²SCAN single point with band energies, 4 runs (cell with vacuum): from 2.2 min (64 atoms, 48 k-points, bands at 17 k-points) to 3.6 min (64 atoms, 64 k-points, bands at 16 k-points) on 16 vCPUs (AMD EPYC), summing to 12 min.", "Together these used 18 vCPU-hours.", "These runs were for 5 cuts of its faces together."]}}